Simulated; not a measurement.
{"series": "Core levels after adsorption of CCTBA on α-Al₂O₃(0001)", "what_changes": "how the surface is ended", "about": "These values are gathered from the members' own records, and the series may have further members that aren't given here. A pair of members is compared in the methods that have both. The methods disagree on it if two put it in opposite orders, each by more than any stated margin, and it's otherwise too close to tell if one is within that margin. Signs are counted likewise. A percentage is null where the mean size is within the margin. Agreement between methods doesn't show that they're right.", "quantities": [{"quantity": "Co 2p3/2 binding energy from the clean face's vacuum level, in eV", "methods_and_checks": ["Plane-wave PAW DFT in VASP 6.6.1, as the difference of total energies with and without a core hole, corrected on a surface for the hole's periodic images. Each functional takes the same structure, which r²SCAN+rVV10 in our DFT code relaxed, mostly from a learned potential's proposal. Each element's binding energies are tied to one measured line, so the functionals' agreement on their size shows little, and it's their changes between members that test them. The runs have a frozen core, and on our test molecules r²SCAN's 2p shifts of Al, Si, P and S were on average 6 to 7% larger than all-electron PySCF's, by up to 0.6 eV, and some metals' were off by as large a share or more. A small shift whose initial- and final-state parts nearly cancel can be off by a larger one. A member with unlike atoms of an element gives the sort that its note names. Unless the quantity names an element, that atom can be of another element from one member to the next, as the one that binds comes first. Outside metals each face has its own zero, its vacuum level, so a change of binding energy between faces includes that of their potentials, and spectra wouldn't show it as it stands. Members can differ in their site and coverage, and their own records have the known errors."], "members": [{"member": "bare α-Al₂O₃(0001)", "note": "2p3/2 of Co in CCTBA, bonded to 5 C and Co, and to Al of the surface; its own record has a doubt; its sort is unchecked against measurements. Its energy was slow to settle, probably as electrons drifted into a level that the hole pulls down, so every functional's value may include some or all of that transfer.", "HSE06": 787.08, "PBEsol": 786.77}, {"member": "hydroxylated α-Al₂O₃(0001), with 15.3 bridging OH per nm²", "note": "2p3/2 of Co in CCTBA (which has no bond to the surface), bonded to 5 C and Co; its sort is unchecked against measurements", "r²SCAN": 785.96, "HSE06": 785.76, "PBEsol": 785.92}]}, {"quantity": "shift from free CCTBA's Co bonded to 5 C and Co, in eV", "methods_and_checks": ["Plane-wave PAW DFT in VASP 6.6.1, as the difference of total energies with and without a core hole, corrected on a surface for the hole's periodic images. Each functional takes the same structure, which r²SCAN+rVV10 in our DFT code relaxed, mostly from a learned potential's proposal. Each element's binding energies are tied to one measured line, so the functionals' agreement on their size shows little, and it's their changes between members that test them. The runs have a frozen core, and on our test molecules r²SCAN's 2p shifts of Al, Si, P and S were on average 6 to 7% larger than all-electron PySCF's, by up to 0.6 eV, and some metals' were off by as large a share or more. A small shift whose initial- and final-state parts nearly cancel can be off by a larger one. A member with unlike atoms of an element gives the sort that its note names. Unless the quantity names an element, that atom can be of another element from one member to the next, as the one that binds comes first. Outside metals each face has its own zero, its vacuum level, so a change of binding energy between faces includes that of their potentials, and spectra wouldn't show it as it stands. Members can differ in their site and coverage, and their own records have the known errors."], "members": [{"member": "bare α-Al₂O₃(0001)", "note": "2p3/2 of Co in CCTBA, bonded to 5 C and Co, and to Al of the surface; counted from free CCTBA's Co bonded to 5 C and Co; its own record has a doubt; its sort is unchecked against measurements. Its energy was slow to settle, probably as electrons drifted into a level that the hole pulls down, so every functional's value may include some or all of that transfer.", "HSE06": 0.45, "PBEsol": -0.06}, {"member": "hydroxylated α-Al₂O₃(0001), with 15.3 bridging OH per nm²", "note": "2p3/2 of Co in CCTBA (which has no bond to the surface), bonded to 5 C and Co; counted from free CCTBA's Co bonded to 5 C and Co; its sort is unchecked against measurements", "r²SCAN": -0.91, "HSE06": -0.89, "PBEsol": -0.94}]}, {"quantity": "O 1s binding energy from the clean face's vacuum level, in eV", "methods_and_checks": ["Plane-wave PAW DFT in VASP 6.6.1, as the difference of total energies with and without a core hole, corrected on a surface for the hole's periodic images. Each functional takes the same structure, which r²SCAN+rVV10 in our DFT code relaxed, mostly from a learned potential's proposal. Each element's binding energies are tied to one measured line, so the functionals' agreement on their size shows little, and it's their changes between members that test them. The runs have a frozen core, and on our test molecules r²SCAN's 2p shifts of Al, Si, P and S were on average 6 to 7% larger than all-electron PySCF's, by up to 0.6 eV, and some metals' were off by as large a share or more. A small shift whose initial- and final-state parts nearly cancel can be off by a larger one. A member with unlike atoms of an element gives the sort that its note names. Unless the quantity names an element, that atom can be of another element from one member to the next, as the one that binds comes first. Outside metals each face has its own zero, its vacuum level, so a change of binding energy between faces includes that of their potentials, and spectra wouldn't show it as it stands. Members can differ in their site and coverage, and their own records have the known errors."], "members": [{"member": "bare α-Al₂O₃(0001)", "note": "1s of O in CCTBA, bonded to C, and to Al of the surface; the mean of 1 at 537.75 and 2 at 539.74 in r²SCAN; its own record has a doubt; its sort is unchecked against measurements. At least one line's energy was slow to settle, probably as electrons drifted into a level that the hole pulls down, so every functional's value may include some or all of that transfer.", "HSE06": 539.02, "PBEsol": 539.07}, {"member": "hydroxylated α-Al₂O₃(0001), with 15.3 bridging OH per nm²", "note": "1s of O in CCTBA (which has no bond to the surface), bonded to C; its own record has a doubt; its sort is unchecked against measurements. Its energy was slow to settle, probably as electrons drifted into a level that the hole pulls down, so every functional's value may include some or all of that transfer.", "PBEsol": 538.58}]}, {"quantity": "shift from free CCTBA's O bonded to C, in eV", "methods_and_checks": ["Plane-wave PAW DFT in VASP 6.6.1, as the difference of total energies with and without a core hole, corrected on a surface for the hole's periodic images. Each functional takes the same structure, which r²SCAN+rVV10 in our DFT code relaxed, mostly from a learned potential's proposal. Each element's binding energies are tied to one measured line, so the functionals' agreement on their size shows little, and it's their changes between members that test them. The runs have a frozen core, and on our test molecules r²SCAN's 2p shifts of Al, Si, P and S were on average 6 to 7% larger than all-electron PySCF's, by up to 0.6 eV, and some metals' were off by as large a share or more. A small shift whose initial- and final-state parts nearly cancel can be off by a larger one. A member with unlike atoms of an element gives the sort that its note names. Unless the quantity names an element, that atom can be of another element from one member to the next, as the one that binds comes first. Outside metals each face has its own zero, its vacuum level, so a change of binding energy between faces includes that of their potentials, and spectra wouldn't show it as it stands. Members can differ in their site and coverage, and their own records have the known errors."], "members": [{"member": "bare α-Al₂O₃(0001)", "note": "1s of O in CCTBA, bonded to C, and to Al of the surface; the mean of 1 at -1.77 and 2 at 0.22 in r²SCAN; counted from free CCTBA's O bonded to C; its own record has a doubt; its sort is unchecked against measurements. At least one line's energy was slow to settle, probably as electrons drifted into a level that the hole pulls down, so every functional's value may include some or all of that transfer.", "HSE06": -0.49, "PBEsol": -0.47}, {"member": "hydroxylated α-Al₂O₃(0001), with 15.3 bridging OH per nm²", "note": "1s of O in CCTBA (which has no bond to the surface), bonded to C; counted from free CCTBA's O bonded to C; its own record has a doubt; its sort is unchecked against measurements. Its energy was slow to settle, probably as electrons drifted into a level that the hole pulls down, so every functional's value may include some or all of that transfer.", "HSE06": -0.91, "PBEsol": -0.97}]}, {"quantity": "C 1s binding energy from the clean face's vacuum level, in eV", "methods_and_checks": ["Plane-wave PAW DFT in VASP 6.6.1, as the difference of total energies with and without a core hole, corrected on a surface for the hole's periodic images. Each functional takes the same structure, which r²SCAN+rVV10 in our DFT code relaxed, mostly from a learned potential's proposal. Each element's binding energies are tied to one measured line, so the functionals' agreement on their size shows little, and it's their changes between members that test them. The runs have a frozen core, and on our test molecules r²SCAN's 2p shifts of Al, Si, P and S were on average 6 to 7% larger than all-electron PySCF's, by up to 0.6 eV, and some metals' were off by as large a share or more. A small shift whose initial- and final-state parts nearly cancel can be off by a larger one. A member with unlike atoms of an element gives the sort that its note names. Unless the quantity names an element, that atom can be of another element from one member to the next, as the one that binds comes first. Outside metals each face has its own zero, its vacuum level, so a change of binding energy between faces includes that of their potentials, and spectra wouldn't show it as it stands. Members can differ in their site and coverage, and their own records have the known errors."], "members": [{"member": "bare α-Al₂O₃(0001)", "note": "1s of C in CCTBA, bonded to O and Co, and to O of the surface; its own record has a doubt; its sort is unchecked against measurements. Its energy was slow to settle, probably as electrons drifted into a level that the hole pulls down, so every functional's value may include some or all of that transfer.", "HSE06": 293.6, "PBEsol": 293.23}, {"member": "hydroxylated α-Al₂O₃(0001), with 15.3 bridging OH per nm²", "note": "1s of C in CCTBA (which has no bond to the surface), bonded to H, C and 2 Co; its sort is unchecked against measurements", "r²SCAN": 288.97, "HSE06": 288.94, "PBEsol": 289.13}]}, {"quantity": "shift from free CCTBA's C bonded to O and Co, in eV", "methods_and_checks": ["Plane-wave PAW DFT in VASP 6.6.1, as the difference of total energies with and without a core hole, corrected on a surface for the hole's periodic images. Each functional takes the same structure, which r²SCAN+rVV10 in our DFT code relaxed, mostly from a learned potential's proposal. Each element's binding energies are tied to one measured line, so the functionals' agreement on their size shows little, and it's their changes between members that test them. The runs have a frozen core, and on our test molecules r²SCAN's 2p shifts of Al, Si, P and S were on average 6 to 7% larger than all-electron PySCF's, by up to 0.6 eV, and some metals' were off by as large a share or more. A small shift whose initial- and final-state parts nearly cancel can be off by a larger one. A member with unlike atoms of an element gives the sort that its note names. Unless the quantity names an element, that atom can be of another element from one member to the next, as the one that binds comes first. Outside metals each face has its own zero, its vacuum level, so a change of binding energy between faces includes that of their potentials, and spectra wouldn't show it as it stands. Members can differ in their site and coverage, and their own records have the known errors."], "members": [{"member": "bare α-Al₂O₃(0001)", "note": "1s of C in CCTBA, bonded to O and Co, and to O of the surface; counted from free CCTBA's C bonded to O and Co (the mean of 6 such atoms, at 293.23 eV in r²SCAN, which lie from 293.15 to 293.38); its own record has a doubt; its sort is unchecked against measurements. Its energy was slow to settle, probably as electrons drifted into a level that the hole pulls down, so every functional's value may include some or all of that transfer.", "HSE06": 0.01, "PBEsol": -0.02}, {"member": "hydroxylated α-Al₂O₃(0001), with 15.3 bridging OH per nm²", "note": "1s of C in CCTBA (which has no bond to the surface), bonded to O and Co; counted from free CCTBA's C bonded to O and Co; its own record has a doubt; its sort is unchecked against measurements. Its energy was slow to settle, probably as electrons drifted into a level that the hole pulls down, so every functional's value may include some or all of that transfer. Of its like atoms that share a line, only the one with the hole gives the shift. They differ in the gas, so a step to another member can include a change of atom.", "HSE06": -0.82, "PBEsol": -0.88}]}, {"quantity": "shift from free CCTBA's C bonded to H, C and 2 Co, in eV", "methods_and_checks": ["Plane-wave PAW DFT in VASP 6.6.1, as the difference of total energies with and without a core hole, corrected on a surface for the hole's periodic images. Each functional takes the same structure, which r²SCAN+rVV10 in our DFT code relaxed, mostly from a learned potential's proposal. Each element's binding energies are tied to one measured line, so the functionals' agreement on their size shows little, and it's their changes between members that test them. The runs have a frozen core, and on our test molecules r²SCAN's 2p shifts of Al, Si, P and S were on average 6 to 7% larger than all-electron PySCF's, by up to 0.6 eV, and some metals' were off by as large a share or more. A small shift whose initial- and final-state parts nearly cancel can be off by a larger one. A member with unlike atoms of an element gives the sort that its note names. Unless the quantity names an element, that atom can be of another element from one member to the next, as the one that binds comes first. Outside metals each face has its own zero, its vacuum level, so a change of binding energy between faces includes that of their potentials, and spectra wouldn't show it as it stands. Members can differ in their site and coverage, and their own records have the known errors."], "members": [{"member": "bare α-Al₂O₃(0001)", "note": "1s of C in CCTBA, bonded to H, C and 2 Co, and to Al of the surface; counted from free CCTBA's C bonded to H, C and 2 Co; its sort is unchecked against measurements", "r²SCAN": 0.07, "HSE06": 0.17, "PBEsol": 0.01}, {"member": "hydroxylated α-Al₂O₃(0001), with 15.3 bridging OH per nm²", "note": "1s of C in CCTBA (which has no bond to the surface), bonded to H, C and 2 Co; counted from free CCTBA's C bonded to H, C and 2 Co; its sort is unchecked against measurements", "r²SCAN": -1.22, "HSE06": -1.17, "PBEsol": -1.25}], "agreement": {"margin": 0.1, "all methods": {"on_each_member's_sign": {"agree": 1, "disagree": 0, "too_close_to_tell": 1}, "on_each_pair's_order": {"agree": 1, "disagree": 0}}, "HSE06 against r²SCAN": {"on_each_member's_sign": {"agree": 1, "disagree": 0, "too_close_to_tell": 1}, "on_each_pair's_order": {"agree": 1, "disagree": 0}, "mean_difference": 0.075, "mean_absolute_difference_as_percent_of_the_mean_size": 11.6, "mean_absolute_difference_in_changes_between_members_as_percent_of_their_mean_size": 3.9}, "PBEsol against r²SCAN": {"on_each_member's_sign": {"agree": 1, "disagree": 0, "too_close_to_tell": 1}, "on_each_pair's_order": {"agree": 1, "disagree": 0}, "mean_difference": -0.045, "mean_absolute_difference_as_percent_of_the_mean_size": 7.0, "mean_absolute_difference_in_changes_between_members_as_percent_of_their_mean_size": 2.3}}}, {"quantity": "shift from free CCTBA's C bonded to 2 C and 2 Co, in eV", "methods_and_checks": ["Plane-wave PAW DFT in VASP 6.6.1, as the difference of total energies with and without a core hole, corrected on a surface for the hole's periodic images. Each functional takes the same structure, which r²SCAN+rVV10 in our DFT code relaxed, mostly from a learned potential's proposal. Each element's binding energies are tied to one measured line, so the functionals' agreement on their size shows little, and it's their changes between members that test them. The runs have a frozen core, and on our test molecules r²SCAN's 2p shifts of Al, Si, P and S were on average 6 to 7% larger than all-electron PySCF's, by up to 0.6 eV, and some metals' were off by as large a share or more. A small shift whose initial- and final-state parts nearly cancel can be off by a larger one. A member with unlike atoms of an element gives the sort that its note names. Unless the quantity names an element, that atom can be of another element from one member to the next, as the one that binds comes first. Outside metals each face has its own zero, its vacuum level, so a change of binding energy between faces includes that of their potentials, and spectra wouldn't show it as it stands. Members can differ in their site and coverage, and their own records have the known errors."], "members": [{"member": "bare α-Al₂O₃(0001)", "note": "1s of C in CCTBA, bonded to 2 C and 2 Co; counted from free CCTBA's C bonded to 2 C and 2 Co; its sort is unchecked against measurements", "r²SCAN": -0.17, "HSE06": -0.06, "PBEsol": -0.23}, {"member": "hydroxylated α-Al₂O₃(0001), with 15.3 bridging OH per nm²", "note": "1s of C in CCTBA (which has no bond to the surface), bonded to 2 C and 2 Co; counted from free CCTBA's C bonded to 2 C and 2 Co; its sort is unchecked against measurements", "r²SCAN": -0.91, "HSE06": -0.88, "PBEsol": -0.95}], "agreement": {"margin": 0.1, "all methods": {"on_each_member's_sign": {"agree": 1, "disagree": 0, "too_close_to_tell": 1}, "on_each_pair's_order": {"agree": 1, "disagree": 0}}, "HSE06 against r²SCAN": {"on_each_member's_sign": {"agree": 1, "disagree": 0, "too_close_to_tell": 1}, "on_each_pair's_order": {"agree": 1, "disagree": 0}, "mean_difference": 0.07, "mean_absolute_difference_as_percent_of_the_mean_size": 13.0, "mean_absolute_difference_in_changes_between_members_as_percent_of_their_mean_size": 10.8}, "PBEsol against r²SCAN": {"on_each_member's_sign": {"agree": 2, "disagree": 0}, "on_each_pair's_order": {"agree": 1, "disagree": 0}, "mean_difference": -0.05, "mean_absolute_difference_as_percent_of_the_mean_size": 9.3, "mean_absolute_difference_in_changes_between_members_as_percent_of_their_mean_size": 2.7}}}]}